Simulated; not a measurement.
{"formula": "C13H11ClN2O2", "space_group": "P-1", "property": "relaxed structure and formation energy", "method": {"name": "r²SCAN+rVV10", "program": "dft", "known_error": "On molecular and organic crystals with hydrogen in our tests, none with a Hubbard U, it put 14 formation energies 0.1 eV per atom below their measured enthalpies, and made volumes 5% too small, on average. Its competing phases and elements may have used any of our builds. Put on one zero, their energies agreed within 0.13 meV per atom in nine of ten, but about one magnetic run in fifty ended in another state."}, "notes": ["The hull is built from a list of measured and predicted phases of these elements, in the same method. Most of those were relaxed by a learned potential and then loosely by DFT, which in a few left the potential's cell as it was.", "The formation energy leaves out zero-point energy, which matters with so much hydrogen, and in our tests those of compounds rich in N–H bonds lay 0.06 to 0.19 eV per atom below their measured enthalpies.", "The cohesive energy is relative to free atoms, and not to free molecules.", "An organic compound can lie far above the hull and still keep, since its bonds change only over high barriers.", "The groups are judged by their atoms' distances, and leave out bonds to metals.", "A label such as C1 counts that element's sites, in the structure's order.", "The formation energy is relative to graphite, H₂ molecules, O₂ molecules, N₂ molecules and Cl₂ molecules.", "Our list of phases has no other structure of this formula, so none was compared."], "caution": "Some of these results are doubtful; see the notes after them.", "values": {"formation_energy_eV_per_atom": -0.085, "energy_above_hull_meV_per_atom": 335, "cohesive_energy_eV_per_atom": 5.0, "band_gap_eV": 1.79, "gap_is_direct": false, "least_direct_gap_eV": 1.83, "density_g_per_cm3": 1.5, "volume_Å3_per_atom": 10.04, "magnetic_order": "none", "covalent_groups_of_non_metals_per_formula_unit": {"C13H11N2O2": 1}, "dimensions_of_bonding": 0, "is_polar": false, "nearest_neighbours_Å": {"H–N": 1.05, "C–H": 1.08, "O–N": 1.23, "C–C": 1.35, "H–Cl": 2.03}, "neighbours": {"C1 and C5": "1 H at 1.08 Å, 1 N at 1.34 Å and 1 C at 1.37 to 1.38 Å (N–C–C 119 to 121°)", "C2": "2 C at 1.38 and 1.39 Å and 1 N at 1.46 Å", "C3, C4, C6, C7, C8, C9, C12 and C13": "1 H at 1.08 to 1.09 Å and 2 C at 1.35 to 1.45 Å (C–C–C 118 to 126°)", "C10 and C11": "3 C at 1.40 to 1.45 Å", "H1, H2, H3, H4, H5, H6, H8, H9, H10 and H11": "1 C at 1.08 to 1.09 Å", "H7": "1 N at 1.05 Å, facing 1 Cl at 2.03 Å (N–H···Cl 156°)", "O1 and O2": "1 N at 1.23 Å", "N1": "2 O at 1.23 Å (124° apart) and 1 C at 1.46 Å", "N2": "1 H at 1.05 Å and 2 C at 1.34 Å (C–N–C 122°)", "Cl": "1 H at 2.03 Å"}, "lowest_mixture_of_other_formulas": [{"formula": "C", "share_of_atoms": 0.448}, {"formula": "NH3·H2O", "space_group": "Pbca", "share_of_atoms": 0.241, "formation_energy_eV_per_atom": -0.675}, {"formula": "NH4Cl", "space_group": "P-43m", "share_of_atoms": 0.207, "formation_energy_eV_per_atom": -0.706, "structure_is_from": "the Materials Project"}, {"formula": "H2O", "space_group": "R-3", "share_of_atoms": 0.103, "formation_energy_eV_per_atom": -1.067, "structure_is_from": "the Materials Project"}], "energy_above_that_mixture_meV_per_atom": 335}, "structure": {"cell": {"a": 4.682, "b": 8.23, "c": 15.82, "alpha": 75.84, "beta": 85.07, "gamma": 80.47}, "sites": [["C", "2i", 0.0067, 0.1387, 0.384], ["C", "2i", 0.0436, 0.8977, 0.1263], ["C", "2i", 0.0599, 0.4178, 0.8801], ["C", "2i", 0.1014, 0.4655, 0.3718], ["C", "2i", 0.1019, 0.6068, 0.5698], ["C", "2i", 0.1423, 0.6609, 0.0617], ["C", "2i", 0.1602, 0.1772, 0.8149], ["C", "2i", 0.1989, 0.82, 0.0644], ["C", "2i", 0.2137, 0.2052, 0.3244], ["C", "2i", 0.2147, 0.3379, 0.8174], ["C", "2i", 0.2656, 0.3714, 0.3164], ["C", "2i", 0.4276, 0.4124, 0.754], ["C", "2i", 0.4795, 0.439, 0.2514], ["H", "2i", 0.0469, 0.9878, 0.6076], ["H", "2i", 0.0923, 0.5445, 0.8815], ["H", "2i", 0.1231, 0.5958, 0.3687], ["H", "2i", 0.2394, 0.5395, 0.5271], ["H", "2i", 0.2605, 0.5974, 0.0139], ["H", "2i", 0.2712, 0.1144, 0.7659], ["H", "2i", 0.3031, 0.8117, 0.5182], ["H", "2i", 0.3394, 0.1264, 0.2847], ["H", "2i", 0.3576, 0.8822, 0.0199], ["H", "2i", 0.4337, 0.6398, 0.7934], ["H", "2i", 0.4894, 0.6622, 0.2933], ["O", "2i", 0.0902, 0.8508, 0.8312], ["O", "2i", 0.3106, 0.1199, 0.0914], ["N", "2i", 0.0922, 0.0669, 0.1291], ["N", "2i", 0.1459, 0.7657, 0.5653], ["Cl", "2i", 0.4117, 0.1881, 0.5862]], "relaxed_in": "r²SCAN+rVV10", "before_relaxation": {"source": "a measured one from the Crystallography Open Database", "space_group": "P1", "cell": {"a": 4.79, "b": 8.281, "c": 16.074, "alpha": 76.12, "beta": 83.95, "gamma": 81.37}, "sites": [["C", "1a", 0, 0, 0], ["C", "1a", 0.0002, 0.871, 0.5121], ["C", "1a", 0.0487, 0.0309, 0.5022], ["C", "1a", 0.2245, 0.0718, 0.9358], ["C", "1a", 0.2684, 0.0992, 0.4375], ["C", "1a", 0.3088, 0.2203, 0.929], ["C", "1a", 0.3571, 0.2445, 0.4301], ["C", "1a", 0.5273, 0.2852, 0.8636], ["C", "1a", 0.5694, 0.321, 0.3662], ["C", "1a", 0.5735, 0.4564, 0.8542], ["C", "1a", 0.5929, 0.8433, 0.1163], ["C", "1a", 0.6286, 0.4821, 0.3684], ["C", "1a", 0.6423, 0.0001, 0.1189], ["C", "1a", 0.6786, 0.057, 0.6122], ["C", "1a", 0.6979, 0.1938, 0.8104], ["C", "1a", 0.7303, 0.2411, 0.3035], ["C", "1a", 0.7498, 0.7672, 0.0556], ["C", "1a", 0.7835, 0.5169, 0.7942], ["C", "1a", 0.7976, 0.8004, 0.5693], ["C", "1a", 0.8329, 0.5537, 0.3094], ["C", "1a", 0.8532, 0.0806, 0.0599], ["C", "1a", 0.8845, 0.1289, 0.554], ["C", "1a", 0.8959, 0.2623, 0.754], ["C", "1a", 0.9253, 0.3164, 0.247], ["C", "1a", 0.9494, 0.8444, 0.9977], ["C", "1a", 0.9895, 0.4773, 0.2486], ["H", "1a", 0.0104, 0.1985, 0.7183], ["H", "1a", 0.0214, 0.2606, 0.205], ["H", "1a", 0.0513, 0.7887, 0.9564], ["H", "1a", 0.0642, 0.4702, 0.7109], ["H", "1a", 0.113, 0.8042, 0.4774], ["H", "1a", 0.1316, 0.5295, 0.2102], ["H", "1a", 0.2247, 0.287, 0.9678], ["H", "1a", 0.2745, 0.3075, 0.4707], ["H", "1a", 0.3133, 0.0063, 0.8969], ["H", "1a", 0.3516, 0.033, 0.3983], ["H", "1a", 0.4548, 0.7881, 0.1551], ["H", "1a", 0.4633, 0.5256, 0.8881], ["H", "1a", 0.4981, 0.8596, 0.6565], ["H", "1a", 0.5305, 0.5398, 0.4094], ["H", "1a", 0.5372, 0.0558, 0.1597], ["H", "1a", 0.567, 0.1221, 0.6479], ["H", "1a", 0.6724, 0.0805, 0.8145], ["H", "1a", 0.6986, 0.1314, 0.3018], ["H", "1a", 0.7691, 0.6871, 0.5749], ["H", "1a", 0.8176, 0.6297, 0.7871], ["H", "1a", 0.8911, 0.1888, 0.0622], ["H", "1a", 0.9137, 0.2417, 0.5493], ["O", "1a", 0.0986, 0.7762, 0.2734], ["O", "1a", 0.4857, 0.5423, 0.0919], ["O", "1a", 0.7105, 0.8065, 0.3515], ["O", "1a", 0.8747, 0.52, 0.0113], ["N", "1a", 0.633, 0.9008, 0.6197], ["N", "1a", 0.6997, 0.5977, 0.052], ["N", "1a", 0.8869, 0.7235, 0.3111], ["N", "1a", 0.9323, 0.4263, 0.7481], ["Cl", "1a", 0.1903, 0.8474, 0.767], ["Cl", "1a", 0.3816, 0.4739, 0.5984]]}}, "measured": ["Measured at 123 K, in space group P1: a = 4.790 Å, b = 8.281 Å, c = 16.074 Å, α = 76.12°, β = 83.95° and γ = 81.37° (Yamada et al., CrystEngComm, 2013; COD 7210644). The relaxed volume is 4.6% smaller. The relaxed crystal is more symmetric than the measured one: its cell's shape differs by strains of up to 1.9%, and its atoms are displaced by up to 0.24 Å."], "notes_on_the_results": {"notes": ["DFT reaches this structure both by itself and after a learned potential has taken the relaxation's first steps. No distortion of lower symmetry was looked for, except any that an order of spins or orbitals brings, so the crystal may be unstable against one.", "The crystal's relaxation began in space group P1 with 58 atoms in the primitive cell, and ended within 0.03 Å of the higher symmetry of space group P-1.", "The strongest bonds, judged by their lengths, form separate C₁₃H₁₁O₂N₂ groups and single Cl atoms, and the shortest contact between those is H–Cl at 2.03 Å. Between atoms other than H it is N–Cl at 3.02 Å.", "No moments survive from a start with parallel spins.", "The band gap is indirect, from the zone-boundary point k = (0.5, 0.5, 0.5) to a point near k = (0.4, 0.17, 0.37). At their nearest, the two edges' k-points lie 0.27 Å⁻¹ apart. The least direct gap lies at a point near k = (0.49, 0.28, 0.08). Here k is in the reciprocal axes of the conventional cell.", "In our tests on crystals of molecules, so narrow a gap in r²SCAN+rVV10 was typically 25 to 40% narrower than HSE06's, which may itself be too narrow."]}, "run_times": {"relaxation_and_ground_state": ["The learned potential PET-MAD, first guess at the structure, which DFT may not use (58 atoms): 53 s on 4 vCPUs (AMD EPYC).", "r²SCAN+rVV10 single point, 2 runs (58 atoms, spin-polarised): 14 s (20 k-points) and 16 s (24 k-points) on 16 vCPUs (AMD EPYC).", "r²SCAN+rVV10 relaxation, 4 runs (58 atoms): from 15 s (12 k-points, 10 steps) to 29 s (20 k-points, 14 steps) on 16 vCPUs, summing to 88 s.", "r²SCAN+rVV10 single point with band energies, 3 runs (58 atoms, 24 k-points): from 17 s (bands at 15 k-points) to 22 s (bands at 78 k-points) on 16 vCPUs, summing to 60 s.", "Together these used 51 vCPU-minutes."]}}